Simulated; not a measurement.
{"formula": "C13H12O6", "space_group": "P2_1", "property": "orbital make-up of the electronic states", "method": {"name": "r²SCAN+rVV10, with Löwdin's projections of the states", "program": "our DFT code", "known_error": "In our tests on 61 crystals, our DFT code and VASP agreed within 0.05 eV on a centre and 1 point on a share nine times in ten, but another choice of orbitals often changes a share by 10 to 60% of itself, and typically moves a centre by 0.1 eV, or by 0.3 for an early metal's d and 0.7 for a metal's p."}, "notes": ["Our DFT code projects the states on free atoms' orbitals, made orthogonal by Löwdin's method, and our own script averages over energy, so counts and shares are approximate.", "A shell's centre is the mean energy of the middle 80% of its filled states, over all its element's atoms, and its marks are the means around their 10% and 90% points. Its count includes its share of the bonds, so a formally empty shell has one too.", "What a shell has below the lowest energy that is counted, as in the 2s bands of N, O and F, is left out, so its count can be short.", "Energies are from the valence-band top, and states are counted down to −12 eV. A shell may have gaps between its marks, so its centre is a mean and needn't be a level. Weight in a distant band can pull a mark far out, and the centre too.", "The shares of the highest filled and the lowest empty state are means over any states that are degenerate with them. Those within 0.3 eV can differ, since a flatter band nearby can outweigh that state.", "The rest of the states lies in shells that aren't named, such as most elements' outer s, or in no orbital, as between the atoms.", "The remaining notes are on the crystal's structure and ground state.", "In a crystal of molecules, the gap in r²SCAN+rVV10 was typically 35 to 45% narrower than by G₀W₀ in our tests."], "structure": {"cell": {"a": 5.596, "b": 7.684, "c": 12.844, "beta": 97.95}, "sites": [["C", "2a", 0.0266, 0, 0.0231], ["C", "2a", 0.0189, 0.3996, 0.5671], ["C", "2a", 0.0849, 0.9793, 0.3529], ["C", "2a", 0.1012, 0.9009, 0.5352], ["C", "2a", 0.1508, 0.437, 0.1453], ["C", "2a", 0.1925, 0.5638, 0.2376], ["C", "2a", 0.2333, 0.4546, 0.9676], ["C", "2a", 0.3091, 0.0601, 0.3755], ["C", "2a", 0.322, 0.9851, 0.5579], ["C", "2a", 0.3549, 0.4727, 0.0807], ["C", "2a", 0.3879, 0.6892, 0.2077], ["C", "2a", 0.4268, 0.0651, 0.4779], ["C", "2a", 0.4469, 0.9897, 0.6686], ["H", "2a", -0.0093, 0.9792, 0.2731], ["H", "2a", 0.0215, 0.836, 0.5968], ["H", "2a", 0.0255, 0.6263, 0.2527], ["H", "2a", 0.132, 0.3031, 0.1704], ["H", "2a", 0.1921, 0.3358, 0.5845], ["H", "2a", 0.2363, 0.3152, 0.9469], ["H", "2a", 0.3516, 0.8277, 0.2115], ["H", "2a", 0.3828, 0.8828, 0.7151], ["H", "2a", 0.3924, 0.1196, 0.3128], ["H", "2a", 0.3996, 0.6284, 0.5038], ["H", "2a", 0.4884, 0.8878, 0.9006], ["H", "2a", 0.4942, 0.5467, 0.9], ["O", "2a", 0.0691, 0.9837, 0.9239], ["O", "2a", 0.1827, 0.0443, 0.0931], ["O", "2a", 0.3009, 0.4808, 0.33], ["O", "2a", 0.3188, 0.559, 0.8918], ["O", "2a", 0.4068, 0.1517, 0.7194], ["O", "2a", 0.416, 0.6513, 0.1022]], "relaxed_in": "r²SCAN+rVV10", "starting_structure": "a measured one from the Crystallography Open Database"}, "values": {"filled_shells": {"C 2p": {"electrons_per_atom": 2.6, "centre_eV": -4.99, "lower_mark_eV": -9.4, "upper_mark_eV": -0.8}, "H 1s": {"electrons_per_atom": 0.7, "centre_eV": -5.44, "lower_mark_eV": -9.5, "upper_mark_eV": -1.8}, "O 2p": {"electrons_per_atom": 4.5, "centre_eV": -4.14, "lower_mark_eV": -8.9, "upper_mark_eV": -1.1}}, "shares_within_0.3_eV_of_the_valence_band_top_percent": {"C 2p": 95, "O 2p": 3, "H 1s": 1, "the rest": 1}, "shares_within_0.3_eV_of_the_conduction_band_bottom_percent": {"C 2p": 54, "O 2p": 34, "H 1s": 6, "the rest": 6}, "shares_of_the_highest_filled_state_percent": {"C 2p": 97, "O 2p": 3}, "shares_of_the_lowest_empty_state_percent": {"C 2p": 52, "O 2p": 35, "H 1s": 7, "the rest": 6}}, "ground_state": {"method": "r²SCAN+rVV10", "program": "our DFT code", "energy_above_hull_meV_per_atom": 266, "magnetic_order": "none"}, "notes_on_the_results": {"notes": ["The remaining notes are on the crystal's structure and ground state.", "Its volume ends 6% smaller than in the measured structure from which it began. The calculation leaves out thermal and zero-point expansion."]}, "run_times": {"this_property": ["Our DFT code, r²SCAN+rVV10 single point with density of states (62 atoms, 60 k-points, 400-point k-mesh for the density of states): 6.3 min on 16 vCPUs (Intel Xeon)."]}}